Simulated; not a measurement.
{"material": "amorphous As₂₆Ge₂₀Se₅₄", "nominal_atomic_percent": {"As": 26.0, "Ge": 20.0, "Se": 54.0}, "how_its_cells_were_made": "A learned potential (a NEP) cooled 6 melts of about 100 atoms (starting temperature 1200 K) at 0.7 K/ps, under 0.3 GPa, and another, PET-MAD, annealed them. VASP, in r²SCAN+rVV10 without spin, then relaxed each glass's atoms and volume at 0 K. The melts were cooled under a load, which was chosen to bring six trial glasses near their measured densities. So fast a quench leaves more disorder than a real glass has, and the composition may really crystallise or unmix.", "cell": "Number 5 of 6. One cell's values scatter about the glass's.", "atoms_in_the_cell": {"As": 26, "Ge": 20, "Se": 54}, "structure": {"method": "A learned potential's quench, last relaxed in r²SCAN+rVV10 by our DFT code.", "cubic_cell_side_angstrom": 14.478, "positions_angstrom": {"As": [[11.45, 11.28, 7.52], [0.92, 6.37, 14.28], [10.6, 12.79, 4.49], [7.98, 7.82, 8.87], [7.73, 1.3, 3.79], [6.14, 6.16, 9.41], [8.14, 3.71, 5.9], [1.05, 3.63, 4.74], [0.0, 9.87, 6.3], [2.86, 3.59, 14.01], [3.35, 0.24, 0.42], [0.92, 8.19, 7.95], [11.59, 3.98, 3.57], [4.76, 3.97, 1.1], [11.56, 6.17, 0.49], [9.99, 11.65, 2.24], [14.38, 8.18, 4.5], [13.51, 0.56, 10.15], [4.16, 13.18, 5.02], [12.29, 9.02, 7.07], [13.56, 3.23, 6.16], [2.19, 5.49, 5.91], [0.01, 6.51, 6.36], [12.0, 5.27, 12.67], [1.63, 1.97, 0.98], [6.73, 9.62, 1.51]], "Ge": [[5.66, 6.66, 14.0], [5.63, 12.92, 11.05], [2.49, 10.75, 10.78], [9.8, 5.51, 6.4], [13.34, 11.81, 1.33], [1.6, 9.32, 1.8], [2.4, 14.02, 10.38], [6.07, 12.99, 2.19], [4.52, 11.32, 7.95], [13.13, 0.04, 14.35], [11.44, 0.79, 11.51], [13.97, 13.82, 6.66], [8.04, 11.52, 8.8], [2.5, 7.98, 13.24], [9.46, 3.81, 2.34], [4.57, 3.3, 8.0], [0.55, 2.94, 8.14], [9.49, 6.11, 9.87], [2.45, 1.76, 5.52], [8.72, 0.0, 10.52]], "Se": [[13.39, 8.55, 9.2], [1.05, 11.58, 2.21], [14.22, 6.2, 12.19], [11.55, 1.67, 13.71], [11.17, 6.15, 4.54], [12.93, 14.02, 2.17], [12.24, 0.5, 8.16], [11.09, 5.19, 8.38], [3.99, 1.69, 13.04], [6.72, 0.38, 11.81], [7.12, 11.12, 10.98], [5.68, 5.37, 7.23], [12.86, 12.15, 4.97], [6.6, 10.81, 6.99], [3.48, 9.45, 0.36], [14.22, 8.28, 0.75], [6.32, 4.37, 13.78], [10.65, 7.06, 11.75], [4.08, 9.59, 9.49], [0.7, 0.9, 13.5], [8.34, 13.8, 8.29], [7.65, 13.35, 3.95], [2.25, 4.7, 8.21], [2.22, 14.32, 4.13], [12.93, 4.55, 1.69], [5.41, 0.71, 1.63], [9.53, 1.76, 5.38], [2.85, 11.61, 6.33], [2.22, 8.2, 3.8], [7.65, 4.63, 3.69], [13.11, 12.3, 13.47], [10.32, 13.16, 11.63], [1.04, 12.12, 9.6], [9.71, 11.04, 5.88], [9.79, 2.11, 10.44], [4.45, 11.62, 3.22], [3.62, 12.4, 12.28], [7.7, 4.64, 10.49], [6.84, 11.73, 0.34], [1.86, 0.98, 7.76], [14.15, 2.91, 10.33], [8.54, 7.54, 6.59], [8.65, 9.79, 2.99], [1.05, 9.29, 11.88], [4.29, 7.05, 12.04], [4.65, 2.55, 5.61], [4.38, 6.36, 1.49], [7.42, 8.27, 14.08], [9.03, 1.54, 1.77], [4.66, 13.55, 8.94], [9.43, 5.05, 0.33], [9.99, 10.27, 9.25], [13.51, 1.14, 5.0], [11.86, 10.15, 2.05]]}}, "density": {"method": "The volume that VASP's r²SCAN+rVV10 gave after the learned potential's quench.", "known_error": "It was about 4% under the measured density in 32 chalcogenide glasses and films.", "g_per_cm3": 4.19}, "thermal_conductivity": {"method": "Calculated by the harmonic theory of Allen and Feldman, in r²SCAN+rVV10 without spin, by our plane-wave PAW DFT code. That relaxed the cell's atoms again at its volume, to 0.003 eV/Å, and found its force constants by perturbation theory, at 300 eV and Γ. They were interpolated to 4×4×4 wavevectors, with the long-ranged forces of the Born charges. A mode's diffusivity sums its couplings to the others by the heat flux, and we gave that sum's delta function a Gaussian's standard deviation of 0.41 meV, which is four spacings of the lower half of the modes. The modes have Bose–Einstein statistics, and the structure is frozen at every temperature. Anharmonicity, the long free paths of sound waves, any electrons' heat and a film's interfaces are left out.", "known_error": "It usually reads low, and it failed its check on changes. For about 35 chalcogenide glasses and films at room temperature, it gave a median of about 0.75 of the measured value, and 0.6 to 1.15 for eight in ten. Most bulk selenides read about 0.7, as did Ge₂Sb₂Te₅, the best-measured film, while one laboratory's films and two Te-rich glasses mostly read high. It followed the changes among bulk Ge–Ga–Se glasses, but among like tellurides it did worse than assuming none. Other temperatures are unchecked, and many such glasses soften or crystallise below 600 K.", "at_300_k_w_per_m_k": 0.143, "along_x_y_and_z_at_300_k_w_per_m_k": [0.177, 0.13, 0.122], "by_temperature_w_per_m_k": {"100 K": 0.127, "150 K": 0.136, "200 K": 0.14, "250 K": 0.142, "300 K": 0.143, "400 K": 0.144, "500 K": 0.145, "600 K": 0.145}}, "dielectric_response": {"method": "Perturbation theory in r²SCAN+rVV10 by our DFT code, on one shifted k-point, with the ions' part from the harmonic modes at Γ. One soft mode can dominate that part in a cell.", "known_error": "These weren't checked against measurements, and defect levels in a quenched cell's gap can inflate them. In 99 chalcogenide cells the electronic constant was a median 6% above that of a method in VASP, and the static one 9%.", "electronic_dielectric_constant": 7.06, "static_dielectric_constant": 9.56, "mean_born_charges_e": {"As": 0.83, "Ge": 2.31, "Se": -1.26}}, "run_times": ["r²SCAN+rVV10 relaxation, perturbation theory with a field and Allen–Feldman sums in our DFT code (100 atoms): 1,039 s on 16 vCPUs (AMD EPYC)."]}